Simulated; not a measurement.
{"formula": "VFeSi", "space_group": "Pnma", "property": "plasma frequency and Fermi velocity", "method": {"name": "r²SCAN", "program": "The DFT code and BoltzTraP2 26.3.1", "known_error": "In our tests on 28 metals, its plasma frequencies missed the measured ones by 13% in the median and were mostly too high, most of all in the magnets Fe and FeSn, at 1.7 and 2.6 times the measured."}, "notes": ["BoltzTraP2 interpolated the bands from 4068 irreducible k-points. The sums over the Fermi surface are at 300 K, without spin–orbit coupling, averaged over magnetic domains. The plasma frequency is Drude's, unscreened. All electrons are taken to have one mean free path λ, which isn't calculated. Correlations that make electrons heavier are left out.", "These are the figures of the magnetic order that is given, and can change much with that order.", "The remaining notes are on the crystal's structure and ground state.", "r²SCAN puts the magnetic metals Cr, Fe and Co too low in energy beside many of their compounds, so one that has been made can seem unstable, most of all where that element is among its competing phases.", "r²SCAN can give a metal moments that are too large, or that the real one lacks, and can choose the wrong order."], "caution": "The crystal's structure or ground state is in some doubt; see the notes after the results.", "structure": {"cell": {"a": 6.211, "b": 3.251, "c": 7.362}, "sites": [["V", "4c", 0.039, 0.25, 0.1576], ["Fe", "4c", 0.1359, 0.25, 0.5639], ["Si", "4c", 0.2617, 0.25, 0.8612]], "relaxed_in": "r²SCAN", "starting_structure": "a calculated one from the Open Quantum Materials Database"}, "values": {"plasma_frequency_eV": 1.71, "rms_fermi_velocity_1e5_m_per_s": 1.64, "resistivity_times_mean_free_path_1e-16_ohm_m2": 29.9, "lowest_plasma_frequency_eV": 1.61, "highest_plasma_frequency_eV": 1.87, "resistivity_times_mean_free_path_along_best_axis_1e-16_ohm_m2": 25.2, "resistivity_times_mean_free_path_along_worst_axis_1e-16_ohm_m2": 33.3}, "ground_state": {"method": "r²SCAN", "program": "dft", "energy_above_hull_meV_per_atom": 18, "magnetic_order": "antiferromagnetic"}, "notes_on_the_results": {"notes": ["The plasma frequency is 1.87 eV along c, 1.63 along a and 1.61 along b, with a root mean square of 1.71. On their own k-mesh, these sums have 0.52 states per eV and atom at the Fermi level.", "The resistivity times λ is 25.2 × 10⁻¹⁶ Ω m² along c, 32.7 along b and 33.3 along a, with a harmonic mean of 29.9.", "The remaining notes are on the crystal's structure and ground state.", "The crystal's relaxation moved far from the starting structure.", "In its magnetic order, a distortion strains the crystal by up to 0.3% and shifts atoms by up to 0.02 Å, which is averaged out in the structure that is given."]}, "run_times": {"this_property": ["r²SCAN single point with band energies, 24 runs (24 atoms, 300 k-points, spin-polarised): from 32 s (bands at 72 k-points) to 2.9 min (bands at 357 k-points) on 16 vCPUs, summing to 38 min.", "BoltzTraP2, band interpolation and Boltzmann transport, 4 runs (24 atoms, 24 bands): from 4 s (72 irreducible k-points) to 14 s (1,428 irreducible k-points) on 4 vCPUs (AMD EPYC), summing to 28 s.", "BoltzTraP2, band interpolation and Boltzmann transport (24 atoms, 24 bands, 4,068 irreducible k-points): 50 s on 32 vCPUs (AMD EPYC).", "Together these used 11 vCPU-hours."]}}